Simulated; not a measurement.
{"material": "amorphous Sc₀.₅Ta₀.₅O₁.₇₁N₀.₁₉ on 4H-SiC", "family": "amorphous insulators on GaN and silicon carbide", "design": {"channel": "4H-SiC", "host": "Sc", "guest": "Ta", "share": 0.5, "nitrogen": 0.1}, "what": "one periodic stack of amorphous Sc₀.₅Ta₀.₅O₁.₇₁N₀.₁₉ and 4H-SiC(0001), with two interfaces", "formula": "Sc17Ta17C120H24N8O68Si120", "method": "Quenched from the melt with the learned potential PET-MAD, and partly relaxed in r²SCAN with the channel's inner planes held. The barriers use this stack's line-up, HSE06 edges for the channel, and dielectric-dependent PBE0 edges for the vibrating glass. The channel is two mirrored halves, whose backs are capped with hydrogen and face each other across a gap.", "check_against_measurements": {"summary": "Barriers for holes were compared with 18 photoemission values from three groups, mostly of simple oxides on GaN. A change of insulator within one group's values was 0.63 eV off, against 1.03 eV for predicting no change, but among the metal oxides alone it was hardly better than predicting no change. Barriers for electrons failed the same check (1.6 eV off, no better than no change), and oxynitrides, the interface's own dipole and the other properties are unchecked.", "properties": {"barrier for holes": {"bar": "missed, with an error in a change of 0.63 eV, where 0.5 was allowed and predicting no change gives 1.03", "least_change_taken_as_resolved": "0.65 eV"}}, "failed": {"barrier for electrons": "an error in a change of 1.63 eV, against a bar of 0.50 and 1.60 for predicting no change"}}, "known_limit": "Against 12 measured cases on GaN and SiC, ten of this method's conduction edges were within about 0.8 eV, as often high as low. MgO's was about 3 eV too low, and that of an oxide of Al and Ti 1.5 eV too high. So a change in the barrier for electrons between insulators was no better than predicting none.", "caveats": ["By our own rule, a cell is partly crystallised if its cations' strongest Bragg peak is over half a perfect crystal's. Glassy ones have 0.15 to 0.4 of it, and some lie between.", "The hybrid's gaps of these glasses can miss those of real films by about 2 eV either way. Silica's is 9.9 eV against a measured 8.9 (Afanas'ev and Stesmans, 2000), and MgO's barriers on GaN are 2.3 eV for holes and 0.1 for electrons, against a measured 1.2 and 2.8 (Supardan and colleagues, 2019)."], "quench_ps": 13.8, "partly_crystallised": false, "strongest_bragg_peak_of_the_cations": 0.374, "barriers_ev": {"electrons": 0.536, "holes": 1.355}, "r2scan_gap_at_one_k_point_ev": 2.83, "largest_force_left_ev_angstrom": 0.148, "structure_from_learned_potential": {"lattice_angstrom": [[9.228, 5.328, 0.0], [-9.228, 5.328, 0.0], [0.0, 0.0, 44.158]], "sites_fractional": [["Si", 0.0005, 0.508, 0.6206], ["Si", 0.1634, 0.8334, 0.6223], ["Si", 0.0033, 0.0039, 0.6206], ["Si", 0.1659, 0.3377, 0.6203], ["Si", 0.3372, 0.6701, 0.6184], ["Si", 0.331, 0.1699, 0.6221], ["Si", 0.5001, 0.5023, 0.6202], ["Si", 0.669, 0.8406, 0.6193], ["Si", 0.5019, 0.0027, 0.6209], ["Si", 0.6668, 0.3385, 0.6214], ["Si", 0.8302, 0.6683, 0.62], ["Si", 0.8338, 0.1711, 0.6204], ["C", 0.1684, 0.6708, 0.6067], ["C", 0.3321, 0.0016, 0.6084], ["C", 0.1671, 0.1702, 0.6063], ["C", 0.3347, 0.5021, 0.6057], ["C", 0.5021, 0.8381, 0.6054], ["C", 0.4991, 0.3347, 0.607], ["C", 0.6651, 0.6701, 0.6062], ["C", 0.837, 0.0058, 0.6061], ["C", 0.6665, 0.171, 0.6067], ["C", 0.8327, 0.5033, 0.6061], ["C", 0.9991, 0.8344, 0.6065], ["C", 0.9991, 0.3391, 0.6069], ["Si", 0.1666, 0.6675, 0.5636], ["Si", 0.3328, 0.0002, 0.5645], ["Si", 0.1668, 0.1671, 0.5637], ["Si", 0.3338, 0.5, 0.5632], ["Si", 0.5005, 0.8344, 0.5631], ["Si", 0.4996, 0.3331, 0.5639], ["Si", 0.6662, 0.6671, 0.5634], ["Si", 0.8343, 0.0012, 0.5635], ["Si", 0.6665, 0.1676, 0.5638], ["Si", 0.8331, 0.5003, 0.5635], ["Si", 1.0, 0.8334, 0.5638], ["Si", 0.9996, 0.3343, 0.5638], ["C", 0.1667, 0.5, 0.5494], ["C", 0.3333, 0.8333, 0.5494], ["C", 0.1667, 1.0, 0.5494], ["C", 0.3333, 0.3333, 0.5494], ["C", 0.5, 0.6667, 0.5494], ["C", 0.5, 0.1667, 0.5494], ["C", 0.6667, 0.5, 0.5494], ["C", 0.8333, 0.8333, 0.5494], ["C", 0.6667, 1.0, 0.5494], ["C", 0.8333, 0.3333, 0.5494], ["C", 0.0, 0.6667, 0.5494], ["C", 0.0, 0.1667, 0.5494], ["Si", 0.1667, 0.5, 0.5066], ["Si", 0.3333, 0.8333, 0.5066], ["Si", 0.1667, 1.0, 0.5066], ["Si", 0.3333, 0.3333, 0.5066], ["Si", 0.5, 0.6667, 0.5066], ["Si", 0.5, 0.1667, 0.5066], ["Si", 0.6667, 0.5, 0.5066], ["Si", 0.8333, 0.8333, 0.5066], ["Si", 0.6667, 1.0, 0.5066], ["Si", 0.8333, 0.3333, 0.5066], ["Si", 0.0, 0.6667, 0.5066], ["Si", 0.0, 0.1667, 0.5066], ["C", 0.1667, 0.6667, 0.4923], ["C", 0.3333, 0.0, 0.4923], ["C", 0.1667, 0.1667, 0.4923], ["C", 0.3333, 0.5, 0.4923], ["C", 0.5, 0.8333, 0.4923], ["C", 0.5, 0.3333, 0.4923], ["C", 0.6667, 0.6667, 0.4923], ["C", 0.8333, 0.0, 0.4923], ["C", 0.6667, 0.1667, 0.4923], ["C", 0.8333, 0.5, 0.4923], ["C", 0.0, 0.8333, 0.4923], ["C", 0.0, 0.3333, 0.4923], ["Si", 0.1667, 0.6667, 0.4495], ["Si", 0.3333, 0.0, 0.4495], ["Si", 0.1667, 0.1667, 0.4495], ["Si", 0.3333, 0.5, 0.4495], ["Si", 0.5, 0.8333, 0.4495], ["Si", 0.5, 0.3333, 0.4495], ["Si", 0.6667, 0.6667, 0.4495], ["Si", 0.8333, 0.0, 0.4495], ["Si", 0.6667, 0.1667, 0.4495], ["Si", 0.8333, 0.5, 0.4495], ["Si", 0.0, 0.8333, 0.4495], ["Si", 0.0, 0.3333, 0.4495], ["C", 1.0, 0.5, 0.4354], ["C", 0.1667, 0.8333, 0.4354], ["C", 0.0, 0.0, 0.4354], ["C", 0.1667, 0.3333, 0.4354], ["C", 0.3333, 0.6667, 0.4354], ["C", 0.3333, 0.1667, 0.4354], ["C", 0.5, 0.5, 0.4354], ["C", 0.6667, 0.8333, 0.4354], ["C", 0.5, 1.0, 0.4354], ["C", 0.6667, 0.3333, 0.4354], ["C", 0.8333, 0.6667, 0.4354], ["C", 0.8333, 0.1667, 0.4354], ["Si", 1.0, 0.5, 0.3925], ["Si", 0.1667, 0.8333, 0.3925], ["Si", 0.0, 0.0, 0.3925], ["Si", 0.1667, 0.3333, 0.3925], ["Si", 0.3333, 0.6667, 0.3925], ["Si", 0.3333, 0.1667, 0.3925], ["Si", 0.5, 0.5, 0.3925], ["Si", 0.6667, 0.8333, 0.3925], ["Si", 0.5, 1.0, 0.3925], ["Si", 0.6667, 0.3333, 0.3925], ["Si", 0.8333, 0.6667, 0.3925], ["Si", 0.8333, 0.1667, 0.3925], ["C", 0.1667, 0.6667, 0.3782], ["C", 0.3333, 0.0, 0.3782], ["C", 0.1667, 0.1667, 0.3782], ["C", 0.3333, 0.5, 0.3782], ["C", 0.5, 0.8333, 0.3782], ["C", 0.5, 0.3333, 0.3782], ["C", 0.6667, 0.6667, 0.3782], ["C", 0.8333, 0.0, 0.3782], ["C", 0.6667, 0.1667, 0.3782], ["C", 0.8333, 0.5, 0.3782], ["C", 0.0, 0.8333, 0.3782], ["C", 0.0, 0.3333, 0.3782], ["H", 0.1667, 0.6667, 0.354], ["H", 0.3333, 0.0, 0.354], ["H", 0.1667, 0.1667, 0.354], ["H", 0.3333, 0.5, 0.354], ["H", 0.5, 0.8333, 0.354], ["H", 0.5, 0.3333, 0.354], ["H", 0.6667, 0.6667, 0.354], ["H", 0.8333, 0.0, 0.354], ["H", 0.6667, 0.1667, 0.354], ["H", 0.8333, 0.5, 0.354], ["H", 0.0, 0.8333, 0.354], ["H", 0.0, 0.3333, 0.354], ["Si", 0.9996, 0.5034, 0.0002], ["Si", 0.1675, 0.8394, 0.999], ["Si", 0.003, 0.0055, 0.9984], ["Si", 0.1669, 0.3373, 0.0012], ["Si", 0.3344, 0.6732, 0.0013], ["Si", 0.3342, 0.17, 0.9993], ["Si", 0.5015, 0.504, 0.999], ["Si", 0.6659, 0.8349, 0.9991], ["Si", 0.5025, 0.0044, 0.0018], ["Si", 0.6701, 0.3377, 0.0003], ["Si", 0.8331, 0.6701, 0.9983], ["Si", 0.8346, 0.1712, 0.9995], ["C", 0.1662, 0.6712, 0.0136], ["C", 0.3338, 0.0029, 0.0141], ["C", 0.1672, 0.1703, 0.0141], ["C", 0.3349, 0.5045, 0.0143], ["C", 0.502, 0.8364, 0.0148], ["C", 0.502, 0.3373, 0.0131], ["C", 0.6679, 0.6697, 0.0132], ["C", 0.8338, 0.0029, 0.0126], ["C", 0.6694, 0.1712, 0.0146], ["C", 0.8345, 0.5055, 0.0142], ["C", 0.9996, 0.8369, 0.0131], ["C", 0.9998, 0.3367, 0.0142], ["Si", 0.1664, 0.6676, 0.0569], ["Si", 0.333, 0.0003, 0.0569], ["Si", 0.1666, 0.167, 0.0569], ["Si", 0.3339, 0.5007, 0.0571], ["Si", 0.5005, 0.8336, 0.0574], ["Si", 0.5003, 0.3341, 0.0565], ["Si", 0.6671, 0.6671, 0.0566], ["Si", 0.8335, 0.0004, 0.0564], ["Si", 0.6674, 0.1676, 0.0573], ["Si", 0.8335, 0.5014, 0.0569], ["Si", 0.9997, 0.8339, 0.0564], ["Si", 0.9997, 0.3337, 0.0571], ["C", 0.1667, 0.5, 0.0712], ["C", 0.3333, 0.8333, 0.0712], ["C", 0.1667, 1.0, 0.0712], ["C", 0.3333, 0.3333, 0.0712], ["C", 0.5, 0.6667, 0.0712], ["C", 0.5, 0.1667, 0.0712], ["C", 0.6667, 0.5, 0.0712], ["C", 0.8333, 0.8333, 0.0712], ["C", 0.6667, 1.0, 0.0712], ["C", 0.8333, 0.3333, 0.0712], ["C", 0.0, 0.6667, 0.0712], ["C", 0.0, 0.1667, 0.0712], ["Si", 0.1667, 0.5, 0.114], ["Si", 0.3333, 0.8333, 0.114], ["Si", 0.1667, 1.0, 0.114], ["Si", 0.3333, 0.3333, 0.114], ["Si", 0.5, 0.6667, 0.114], ["Si", 0.5, 0.1667, 0.114], ["Si", 0.6667, 0.5, 0.114], ["Si", 0.8333, 0.8333, 0.114], ["Si", 0.6667, 1.0, 0.114], ["Si", 0.8333, 0.3333, 0.114], ["Si", 0.0, 0.6667, 0.114], ["Si", 0.0, 0.1667, 0.114], ["C", 0.1667, 0.6667, 0.1283], ["C", 0.3333, 0.0, 0.1283], ["C", 0.1667, 0.1667, 0.1283], ["C", 0.3333, 0.5, 0.1283], ["C", 0.5, 0.8333, 0.1283], ["C", 0.5, 0.3333, 0.1283], ["C", 0.6667, 0.6667, 0.1283], ["C", 0.8333, 0.0, 0.1283], ["C", 0.6667, 0.1667, 0.1283], ["C", 0.8333, 0.5, 0.1283], ["C", 0.0, 0.8333, 0.1283], ["C", 0.0, 0.3333, 0.1283], ["Si", 0.1667, 0.6667, 0.1711], ["Si", 0.3333, 0.0, 0.1711], ["Si", 0.1667, 0.1667, 0.1711], ["Si", 0.3333, 0.5, 0.1711], ["Si", 0.5, 0.8333, 0.1711], ["Si", 0.5, 0.3333, 0.1711], ["Si", 0.6667, 0.6667, 0.1711], ["Si", 0.8333, 0.0, 0.1711], ["Si", 0.6667, 0.1667, 0.1711], ["Si", 0.8333, 0.5, 0.1711], ["Si", 0.0, 0.8333, 0.1711], ["Si", 0.0, 0.3333, 0.1711], ["C", 1.0, 0.5, 0.1852], ["C", 0.1667, 0.8333, 0.1852], ["C", 0.0, 0.0, 0.1852], ["C", 0.1667, 0.3333, 0.1852], ["C", 0.3333, 0.6667, 0.1852], ["C", 0.3333, 0.1667, 0.1852], ["C", 0.5, 0.5, 0.1852], ["C", 0.6667, 0.8333, 0.1852], ["C", 0.5, 1.0, 0.1852], ["C", 0.6667, 0.3333, 0.1852], ["C", 0.8333, 0.6667, 0.1852], ["C", 0.8333, 0.1667, 0.1852], ["Si", 1.0, 0.5, 0.2281], ["Si", 0.1667, 0.8333, 0.2281], ["Si", 0.0, 0.0, 0.2281], ["Si", 0.1667, 0.3333, 0.2281], ["Si", 0.3333, 0.6667, 0.2281], ["Si", 0.3333, 0.1667, 0.2281], ["Si", 0.5, 0.5, 0.2281], ["Si", 0.6667, 0.8333, 0.2281], ["Si", 0.5, 1.0, 0.2281], ["Si", 0.6667, 0.3333, 0.2281], ["Si", 0.8333, 0.6667, 0.2281], ["Si", 0.8333, 0.1667, 0.2281], ["C", 0.1667, 0.6667, 0.2424], ["C", 0.3333, 0.0, 0.2424], ["C", 0.1667, 0.1667, 0.2424], ["C", 0.3333, 0.5, 0.2424], ["C", 0.5, 0.8333, 0.2424], ["C", 0.5, 0.3333, 0.2424], ["C", 0.6667, 0.6667, 0.2424], ["C", 0.8333, 0.0, 0.2424], ["C", 0.6667, 0.1667, 0.2424], ["C", 0.8333, 0.5, 0.2424], ["C", 0.0, 0.8333, 0.2424], ["C", 0.0, 0.3333, 0.2424], ["H", 0.1667, 0.6667, 0.2666], ["H", 0.3333, 0.0, 0.2666], ["H", 0.1667, 0.1667, 0.2666], ["H", 0.3333, 0.5, 0.2666], ["H", 0.5, 0.8333, 0.2666], ["H", 0.5, 0.3333, 0.2666], ["H", 0.6667, 0.6667, 0.2666], ["H", 0.8333, 0.0, 0.2666], ["H", 0.6667, 0.1667, 0.2666], ["H", 0.8333, 0.5, 0.2666], ["H", 0.0, 0.8333, 0.2666], ["H", 0.0, 0.3333, 0.2666], ["Ta", 0.521, 0.8871, 0.9328], ["O", 0.6795, 0.0175, 0.7599], ["O", 0.6759, 0.3563, 0.6586], ["O", 0.3356, 0.516, 0.7122], ["Ta", 0.3816, 0.5821, 0.8719], ["O", 0.5038, 0.4953, 0.658], ["O", 0.3347, 0.8151, 0.7939], ["O", 0.1681, 0.1879, 0.7139], ["Ta", 0.8158, 0.3241, 0.9341], ["Ta", 0.6426, 0.4989, 0.6901], ["Ta", 0.4861, 0.1303, 0.8833], ["O", 0.0714, 0.0858, 0.9011], ["O", 0.3845, 0.1267, 0.7916], ["Sc", 0.2874, 0.4011, 0.8032], ["Sc", 0.1791, 0.0124, 0.6887], ["O", 0.1006, 0.8294, 0.9006], ["N", 0.9235, 0.2834, 0.7599], ["O", 0.9041, 0.4928, 0.9097], ["Ta", 0.5261, 0.3087, 0.8101], ["O", 0.2137, 0.5068, 0.7737], ["O", 0.8183, 0.5097, 0.7039], ["O", 0.6586, 0.8302, 0.9615], ["O", 0.5835, 0.7565, 0.7844], ["O", 0.9095, 0.4197, 0.8506], ["Sc", 0.8434, 0.3422, 0.686], ["O", 0.3785, 0.322, 0.8353], ["O", 0.5737, 0.6036, 0.8788], ["O", 0.6618, 0.226, 0.9078], ["O", 0.4695, 0.6917, 0.9156], ["O", 0.3391, 0.6784, 0.9635], ["O", 0.6923, 0.3393, 0.9634], ["O", 0.0277, 0.6628, 0.7414], ["Sc", 0.9616, 0.8903, 0.8729], ["O", 0.1707, 0.347, 0.6564], ["O", 0.3423, 0.9776, 0.8533], ["N", 0.5383, 0.8425, 0.7121], ["O", 0.5195, 0.9987, 0.6577], ["N", 0.4965, 0.5126, 0.9594], ["O", 0.9898, 0.5016, 0.9628], ["Sc", 0.68, 0.6641, 0.8387], ["O", 0.2332, 0.7472, 0.7055], ["Sc", 0.3053, 0.3476, 0.6862], ["Sc", 0.2547, 0.9324, 0.812], ["N", 0.188, 0.4092, 0.8539], ["O", 0.0322, 0.4727, 0.7117], ["O", 0.3182, 0.1709, 0.6594], ["Ta", 0.4848, 0.8087, 0.8124], ["N", 0.4005, 0.9287, 0.9068], ["O", 0.9728, 0.544, 0.7926], ["O", 0.3533, 0.6745, 0.6551], ["Ta", 0.3336, 0.5068, 0.9427], ["O", 0.8332, 0.8719, 0.8342], ["O", 0.1158, 0.7278, 0.8415], ["Sc", 0.9955, 0.1456, 0.7413], ["O", 0.1587, 0.8407, 0.9615], ["O", 0.4494, 0.3906, 0.7796], ["O", 0.3095, 0.4179, 0.9041], ["Sc", 0.237, 0.2331, 0.8719], ["O", 0.8286, 0.0004, 0.7082], ["Sc", 0.32, 0.2063, 0.7526], ["Ta", 0.0319, 0.6585, 0.6953], ["O", 0.5685, 0.2467, 0.8482], ["N", 0.3587, 0.1778, 0.8991], ["O", 0.1137, 0.0572, 0.842], ["O", 0.6746, 0.2745, 0.7909], ["O", 0.4033, 0.7671, 0.8565], ["O", 0.9572, 0.2746, 0.9086], ["Ta", 0.6617, 0.0114, 0.6875], ["O", 0.0125, 0.0155, 0.9611], ["N", 0.144, 0.1844, 0.7798], ["O", 0.8137, 0.6645, 0.6572], ["O", 0.1481, 0.8259, 0.6596], ["O", 0.682, 0.8593, 0.6563], ["Ta", 0.0445, 0.4872, 0.7581], ["O", 0.9012, 0.9384, 0.7619], ["O", 0.2329, 0.0031, 0.7338], ["O", 0.8421, 0.1831, 0.9618], ["Sc", 0.0005, 0.6719, 0.9368], ["O", 0.8254, 0.173, 0.6578], ["Ta", 0.9988, 0.0281, 0.8061], ["O", 0.8313, 0.8459, 0.9087], ["Sc", 0.1989, 0.0356, 0.9319], ["O", 0.6844, 0.6736, 0.7101], ["O", 0.6911, 0.9942, 0.9136], ["O", 0.4517, 0.6038, 0.8287], ["Sc", 0.0454, 0.8528, 0.7511], ["O", 0.6923, 0.1738, 0.7077], ["Sc", 0.6822, 0.8401, 0.7457], ["Ta", 0.9156, 0.5766, 0.8308], ["O", 0.8997, 0.1347, 0.8123], ["O", 0.8307, 0.6681, 0.9601], ["Sc", 0.6678, 0.6834, 0.9279], ["O", 0.0088, 0.9959, 0.6577], ["O", 0.0572, 0.8727, 0.7962], ["O", 0.997, 0.5262, 0.6579], ["O", 0.4873, 0.3573, 0.7116], ["Sc", 0.8343, 0.8426, 0.6821], ["Ta", 0.2455, 0.7994, 0.879], ["Ta", 0.3664, 0.6882, 0.6971], ["O", 0.1739, 0.3552, 0.9637], ["Sc", 0.9002, 0.0533, 0.9276], ["O", 0.3262, 0.1622, 0.9631], ["Ta", 0.0484, 0.4232, 0.879], ["Ta", 0.7589, 0.1568, 0.7885], ["N", 0.198, 0.6044, 0.8947], ["O", 0.5146, 0.0006, 0.9652], ["O", 0.8606, 0.6732, 0.8605], ["O", 0.9937, 0.8206, 0.7044], ["O", 0.7142, 0.5186, 0.8159], ["O", 0.6143, 0.0011, 0.8191]]}, "structure_after_r2scan": {"lattice_angstrom": [[9.228, 5.328, 0.0], [-9.228, 5.328, 0.0], [0.0, 0.0, 44.158]], "sites_fractional": [["Si", 0.9996, 0.5035, 0.6206], ["Si", 0.1629, 0.8293, 0.6223], ["Si", 0.003, 0.0002, 0.6208], ["Si", 0.1655, 0.334, 0.6207], ["Si", 0.3363, 0.6664, 0.6187], ["Si", 0.3303, 0.1659, 0.6222], ["Si", 0.499, 0.4987, 0.6203], ["Si", 0.6681, 0.8365, 0.6194], ["Si", 0.5011, 0.9989, 0.6211], ["Si", 0.666, 0.3345, 0.6213], ["Si", 0.8295, 0.6642, 0.6199], ["Si", 0.833, 0.1671, 0.6206], ["C", 0.1677, 0.6671, 0.6069], ["C", 0.3317, 0.9984, 0.6086], ["C", 0.1665, 0.167, 0.6065], ["C", 0.3337, 0.4989, 0.6059], ["C", 0.5011, 0.8346, 0.6056], ["C", 0.4983, 0.3314, 0.6071], ["C", 0.6644, 0.6667, 0.6064], ["C", 0.8364, 0.0023, 0.6064], ["C", 0.6658, 0.1675, 0.6069], ["C", 0.8322, 0.4998, 0.6062], ["C", 0.9987, 0.8311, 0.6066], ["C", 0.9987, 0.3354, 0.6071], ["Si", 0.1665, 0.6668, 0.5638], ["Si", 0.3328, 0.9996, 0.5645], ["Si", 0.1666, 0.1665, 0.5639], ["Si", 0.3336, 0.4994, 0.5634], ["Si", 0.5004, 0.8338, 0.5633], ["Si", 0.4994, 0.3325, 0.564], ["Si", 0.666, 0.6665, 0.5635], ["Si", 0.8344, 0.0007, 0.5636], ["Si", 0.6664, 0.1669, 0.5639], ["Si", 0.8331, 0.4997, 0.5636], ["Si", 0.9999, 0.8328, 0.5638], ["Si", 0.9995, 0.3336, 0.5639], ["C", 0.1667, 0.5, 0.5494], ["C", 0.3333, 0.8333, 0.5494], ["C", 0.1667, 1.0, 0.5494], ["C", 0.3333, 0.3333, 0.5494], ["C", 0.5, 0.6667, 0.5494], ["C", 0.5, 0.1667, 0.5494], ["C", 0.6667, 0.5, 0.5494], ["C", 0.8333, 0.8333, 0.5494], ["C", 0.6667, 1.0, 0.5494], ["C", 0.8333, 0.3333, 0.5494], ["C", 0.0, 0.6667, 0.5494], ["C", 0.0, 0.1667, 0.5494], ["Si", 0.1667, 0.5, 0.5066], ["Si", 0.3333, 0.8333, 0.5066], ["Si", 0.1667, 1.0, 0.5066], ["Si", 0.3333, 0.3333, 0.5066], ["Si", 0.5, 0.6667, 0.5066], ["Si", 0.5, 0.1667, 0.5066], ["Si", 0.6667, 0.5, 0.5066], ["Si", 0.8333, 0.8333, 0.5066], ["Si", 0.6667, 1.0, 0.5066], ["Si", 0.8333, 0.3333, 0.5066], ["Si", 0.0, 0.6667, 0.5066], ["Si", 0.0, 0.1667, 0.5066], ["C", 0.1667, 0.6667, 0.4923], ["C", 0.3333, 0.0, 0.4923], ["C", 0.1667, 0.1667, 0.4923], ["C", 0.3333, 0.5, 0.4923], ["C", 0.5, 0.8333, 0.4923], ["C", 0.5, 0.3333, 0.4923], ["C", 0.6667, 0.6667, 0.4923], ["C", 0.8333, 0.0, 0.4923], ["C", 0.6667, 0.1667, 0.4923], ["C", 0.8333, 0.5, 0.4923], ["C", 0.0, 0.8333, 0.4923], ["C", 0.0, 0.3333, 0.4923], ["Si", 0.1667, 0.6667, 0.4495], ["Si", 0.3333, 0.0, 0.4495], ["Si", 0.1667, 0.1667, 0.4495], ["Si", 0.3333, 0.5, 0.4495], ["Si", 0.5, 0.8333, 0.4495], ["Si", 0.5, 0.3333, 0.4495], ["Si", 0.6667, 0.6667, 0.4495], ["Si", 0.8333, 0.0, 0.4495], ["Si", 0.6667, 0.1667, 0.4495], ["Si", 0.8333, 0.5, 0.4495], ["Si", 0.0, 0.8333, 0.4495], ["Si", 0.0, 0.3333, 0.4495], ["C", 1.0, 0.5, 0.4354], ["C", 0.1667, 0.8333, 0.4354], ["C", 0.0, 0.0, 0.4354], ["C", 0.1667, 0.3333, 0.4354], ["C", 0.3333, 0.6667, 0.4354], ["C", 0.3333, 0.1667, 0.4354], ["C", 0.5, 0.5, 0.4354], ["C", 0.6667, 0.8333, 0.4354], ["C", 0.5, 1.0, 0.4354], ["C", 0.6667, 0.3333, 0.4354], ["C", 0.8333, 0.6667, 0.4354], ["C", 0.8333, 0.1667, 0.4354], ["Si", 1.0, 0.5, 0.3925], ["Si", 0.1667, 0.8333, 0.3925], ["Si", 0.0, 0.0, 0.3925], ["Si", 0.1667, 0.3333, 0.3925], ["Si", 0.3333, 0.6667, 0.3925], ["Si", 0.3333, 0.1667, 0.3925], ["Si", 0.5, 0.5, 0.3925], ["Si", 0.6667, 0.8333, 0.3925], ["Si", 0.5, 1.0, 0.3925], ["Si", 0.6667, 0.3333, 0.3925], ["Si", 0.8333, 0.6667, 0.3925], ["Si", 0.8333, 0.1667, 0.3925], ["C", 0.1667, 0.6667, 0.3782], ["C", 0.3333, 0.0, 0.3782], ["C", 0.1667, 0.1667, 0.3782], ["C", 0.3333, 0.5, 0.3782], ["C", 0.5, 0.8333, 0.3782], ["C", 0.5, 0.3333, 0.3782], ["C", 0.6667, 0.6667, 0.3782], ["C", 0.8333, 0.0, 0.3782], ["C", 0.6667, 0.1667, 0.3782], ["C", 0.8333, 0.5, 0.3782], ["C", 0.0, 0.8333, 0.3782], ["C", 0.0, 0.3333, 0.3782], ["H", 0.1667, 0.6667, 0.354], ["H", 0.3333, 0.0, 0.354], ["H", 0.1667, 0.1667, 0.354], ["H", 0.3333, 0.5, 0.354], ["H", 0.5, 0.8333, 0.354], ["H", 0.5, 0.3333, 0.354], ["H", 0.6667, 0.6667, 0.354], ["H", 0.8333, 0.0, 0.354], ["H", 0.6667, 0.1667, 0.354], ["H", 0.8333, 0.5, 0.354], ["H", 0.0, 0.8333, 0.354], ["H", 0.0, 0.3333, 0.354], ["Si", 0.9984, 0.4985, 0.0004], ["Si", 0.1658, 0.8342, 0.9991], ["Si", 0.0018, 0.0012, 0.9986], ["Si", 0.1655, 0.3333, 0.0014], ["Si", 0.3338, 0.6687, 0.0011], ["Si", 0.3324, 0.1649, 0.9993], ["Si", 0.4998, 0.4987, 0.9993], ["Si", 0.6653, 0.8303, 0.9994], ["Si", 0.5014, 0.9994, 0.0016], ["Si", 0.669, 0.3329, 0.0004], ["Si", 0.8316, 0.665, 0.9987], ["Si", 0.8334, 0.1663, 0.9998], ["C", 0.1658, 0.667, 0.0136], ["C", 0.333, 0.9987, 0.014], ["C", 0.1664, 0.1668, 0.0141], ["C", 0.3337, 0.5006, 0.0146], ["C", 0.5012, 0.8324, 0.0149], ["C", 0.5007, 0.3325, 0.0131], ["C", 0.6667, 0.6654, 0.0135], ["C", 0.833, 0.9988, 0.0128], ["C", 0.6679, 0.1666, 0.0146], ["C", 0.8335, 0.5011, 0.0143], ["C", 0.9986, 0.833, 0.0131], ["C", 0.9987, 0.3326, 0.0144], ["Si", 0.1663, 0.6668, 0.0568], ["Si", 0.3328, 0.9995, 0.0568], ["Si", 0.1664, 0.1663, 0.0568], ["Si", 0.3337, 0.5002, 0.0572], ["Si", 0.5003, 0.8329, 0.0573], ["Si", 0.5001, 0.3332, 0.0565], ["Si", 0.6668, 0.6663, 0.0566], ["Si", 0.8333, 0.9996, 0.0564], ["Si", 0.6671, 0.1668, 0.0572], ["Si", 0.8333, 0.5006, 0.0569], ["Si", 0.9995, 0.8331, 0.0564], ["Si", 0.9994, 0.333, 0.0571], ["C", 0.1667, 0.5, 0.0712], ["C", 0.3333, 0.8333, 0.0712], ["C", 0.1667, 1.0, 0.0712], ["C", 0.3333, 0.3333, 0.0712], ["C", 0.5, 0.6667, 0.0712], ["C", 0.5, 0.1667, 0.0712], ["C", 0.6667, 0.5, 0.0712], ["C", 0.8333, 0.8333, 0.0712], ["C", 0.6667, 1.0, 0.0712], ["C", 0.8333, 0.3333, 0.0712], ["C", 0.0, 0.6667, 0.0712], ["C", 0.0, 0.1667, 0.0712], ["Si", 0.1667, 0.5, 0.114], ["Si", 0.3333, 0.8333, 0.114], ["Si", 0.1667, 1.0, 0.114], ["Si", 0.3333, 0.3333, 0.114], ["Si", 0.5, 0.6667, 0.114], ["Si", 0.5, 0.1667, 0.114], ["Si", 0.6667, 0.5, 0.114], ["Si", 0.8333, 0.8333, 0.114], ["Si", 0.6667, 1.0, 0.114], ["Si", 0.8333, 0.3333, 0.114], ["Si", 0.0, 0.6667, 0.114], ["Si", 0.0, 0.1667, 0.114], ["C", 0.1667, 0.6667, 0.1283], ["C", 0.3333, 0.0, 0.1283], ["C", 0.1667, 0.1667, 0.1283], ["C", 0.3333, 0.5, 0.1283], ["C", 0.5, 0.8333, 0.1283], ["C", 0.5, 0.3333, 0.1283], ["C", 0.6667, 0.6667, 0.1283], ["C", 0.8333, 0.0, 0.1283], ["C", 0.6667, 0.1667, 0.1283], ["C", 0.8333, 0.5, 0.1283], ["C", 0.0, 0.8333, 0.1283], ["C", 0.0, 0.3333, 0.1283], ["Si", 0.1667, 0.6667, 0.1711], ["Si", 0.3333, 0.0, 0.1711], ["Si", 0.1667, 0.1667, 0.1711], ["Si", 0.3333, 0.5, 0.1711], ["Si", 0.5, 0.8333, 0.1711], ["Si", 0.5, 0.3333, 0.1711], ["Si", 0.6667, 0.6667, 0.1711], ["Si", 0.8333, 0.0, 0.1711], ["Si", 0.6667, 0.1667, 0.1711], ["Si", 0.8333, 0.5, 0.1711], ["Si", 0.0, 0.8333, 0.1711], ["Si", 0.0, 0.3333, 0.1711], ["C", 1.0, 0.5, 0.1852], ["C", 0.1667, 0.8333, 0.1852], ["C", 0.0, 0.0, 0.1852], ["C", 0.1667, 0.3333, 0.1852], ["C", 0.3333, 0.6667, 0.1852], ["C", 0.3333, 0.1667, 0.1852], ["C", 0.5, 0.5, 0.1852], ["C", 0.6667, 0.8333, 0.1852], ["C", 0.5, 1.0, 0.1852], ["C", 0.6667, 0.3333, 0.1852], ["C", 0.8333, 0.6667, 0.1852], ["C", 0.8333, 0.1667, 0.1852], ["Si", 1.0, 0.5, 0.2281], ["Si", 0.1667, 0.8333, 0.2281], ["Si", 0.0, 0.0, 0.2281], ["Si", 0.1667, 0.3333, 0.2281], ["Si", 0.3333, 0.6667, 0.2281], ["Si", 0.3333, 0.1667, 0.2281], ["Si", 0.5, 0.5, 0.2281], ["Si", 0.6667, 0.8333, 0.2281], ["Si", 0.5, 1.0, 0.2281], ["Si", 0.6667, 0.3333, 0.2281], ["Si", 0.8333, 0.6667, 0.2281], ["Si", 0.8333, 0.1667, 0.2281], ["C", 0.1667, 0.6667, 0.2424], ["C", 0.3333, 0.0, 0.2424], ["C", 0.1667, 0.1667, 0.2424], ["C", 0.3333, 0.5, 0.2424], ["C", 0.5, 0.8333, 0.2424], ["C", 0.5, 0.3333, 0.2424], ["C", 0.6667, 0.6667, 0.2424], ["C", 0.8333, 0.0, 0.2424], ["C", 0.6667, 0.1667, 0.2424], ["C", 0.8333, 0.5, 0.2424], ["C", 0.0, 0.8333, 0.2424], ["C", 0.0, 0.3333, 0.2424], ["H", 0.1667, 0.6667, 0.2666], ["H", 0.3333, 0.0, 0.2666], ["H", 0.1667, 0.1667, 0.2666], ["H", 0.3333, 0.5, 0.2666], ["H", 0.5, 0.8333, 0.2666], ["H", 0.5, 0.3333, 0.2666], ["H", 0.6667, 0.6667, 0.2666], ["H", 0.8333, 0.0, 0.2666], ["H", 0.6667, 0.1667, 0.2666], ["H", 0.8333, 0.5, 0.2666], ["H", 0.0, 0.8333, 0.2666], ["H", 0.0, 0.3333, 0.2666], ["Ta", 0.5171, 0.8727, 0.9334], ["O", 0.6894, 0.0021, 0.7593], ["O", 0.6735, 0.349, 0.6587], ["O", 0.3343, 0.5054, 0.7127], ["Ta", 0.3799, 0.5647, 0.8717], ["O", 0.5016, 0.4892, 0.6582], ["O", 0.3219, 0.7931, 0.7938], ["O", 0.1671, 0.1743, 0.7146], ["Ta", 0.8105, 0.3116, 0.9343], ["Ta", 0.6412, 0.4894, 0.6894], ["Ta", 0.481, 0.1099, 0.8836], ["O", 0.0669, 0.0685, 0.9009], ["O", 0.3793, 0.1053, 0.7921], ["Sc", 0.2842, 0.3816, 0.8032], ["Sc", 0.1796, 0.0008, 0.6886], ["O", 0.0966, 0.8114, 0.9006], ["N", 0.9236, 0.2684, 0.7608], ["O", 0.8992, 0.4798, 0.91], ["Ta", 0.5228, 0.2868, 0.8102], ["O", 0.2116, 0.4908, 0.7747], ["O", 0.8169, 0.5, 0.704], ["O", 0.6585, 0.8217, 0.9617], ["O", 0.5639, 0.7314, 0.7813], ["O", 0.9055, 0.4003, 0.851], ["Sc", 0.8404, 0.3311, 0.6865], ["O", 0.3759, 0.3028, 0.8356], ["O", 0.5697, 0.5854, 0.8792], ["O", 0.6547, 0.2085, 0.9089], ["O", 0.4677, 0.678, 0.9155], ["O", 0.3414, 0.673, 0.9632], ["O", 0.6902, 0.3327, 0.9635], ["O", 0.0209, 0.6449, 0.7418], ["Sc", 0.957, 0.8708, 0.8728], ["O", 0.1697, 0.34, 0.657], ["O", 0.3376, 0.9578, 0.8536], ["N", 0.533, 0.8326, 0.7119], ["O", 0.5173, 0.9929, 0.6581], ["N", 0.4921, 0.5042, 0.96], ["O", 0.9883, 0.4944, 0.9631], ["Sc", 0.6754, 0.6425, 0.8392], ["O", 0.2269, 0.7327, 0.7066], ["Sc", 0.3028, 0.3363, 0.6865], ["Sc", 0.2475, 0.9134, 0.8126], ["N", 0.1848, 0.39, 0.8537], ["O", 0.028, 0.4567, 0.7119], ["O", 0.317, 0.1638, 0.6596], ["Ta", 0.4732, 0.7839, 0.811], ["N", 0.395, 0.909, 0.907], ["O", 0.9695, 0.5245, 0.7932], ["O", 0.3507, 0.6673, 0.6554], ["Ta", 0.3309, 0.4961, 0.9421], ["O", 0.8265, 0.8502, 0.834], ["O", 0.1091, 0.7086, 0.8422], ["Sc", 0.9888, 0.1269, 0.7413], ["O", 0.1542, 0.8314, 0.9616], ["O", 0.445, 0.3689, 0.7799], ["O", 0.3105, 0.403, 0.9043], ["Sc", 0.2315, 0.2132, 0.8716], ["O", 0.8248, 0.9875, 0.7081], ["Sc", 0.3144, 0.1866, 0.7531], ["Ta", 0.0284, 0.6466, 0.6951], ["O", 0.5646, 0.2248, 0.8484], ["N", 0.3533, 0.158, 0.8987], ["O", 0.1084, 0.035, 0.8418], ["O", 0.6701, 0.2521, 0.7913], ["O", 0.3956, 0.7457, 0.8559], ["O", 0.951, 0.259, 0.9088], ["Ta", 0.658, 0.0005, 0.6874], ["O", 0.009, 0.0078, 0.9613], ["N", 0.1391, 0.1643, 0.7802], ["O", 0.8128, 0.657, 0.6572], ["O", 0.1487, 0.819, 0.6598], ["O", 0.6815, 0.8528, 0.6566], ["Ta", 0.0439, 0.4723, 0.7583], ["O", 0.8978, 0.9184, 0.762], ["O", 0.2305, 0.9867, 0.7338], ["O", 0.8392, 0.174, 0.9621], ["Sc", 0.9952, 0.66, 0.937], ["O", 0.8241, 0.1662, 0.658], ["Ta", 0.9915, 0.0052, 0.8057], ["O", 0.8284, 0.8295, 0.909], ["Sc", 0.1951, 0.0228, 0.9324], ["O", 0.6843, 0.6651, 0.71], ["O", 0.687, 0.9785, 0.9138], ["O", 0.4511, 0.5859, 0.8285], ["Sc", 0.0421, 0.8351, 0.7511], ["O", 0.689, 0.162, 0.7083], ["Sc", 0.6764, 0.8173, 0.7442], ["Ta", 0.9111, 0.5566, 0.831], ["O", 0.8955, 0.1142, 0.8133], ["O", 0.8271, 0.6588, 0.9605], ["Sc", 0.6655, 0.6699, 0.9288], ["O", 0.0092, 0.9891, 0.658], ["O", 0.0493, 0.8495, 0.7964], ["O", 0.9944, 0.5162, 0.6582], ["O", 0.4886, 0.3485, 0.7111], ["Sc", 0.8349, 0.8344, 0.6817], ["Ta", 0.241, 0.7801, 0.8791], ["Ta", 0.3613, 0.6759, 0.6974], ["O", 0.1713, 0.3501, 0.964], ["Sc", 0.8961, 0.0395, 0.9273], ["O", 0.3218, 0.1539, 0.9631], ["Ta", 0.0461, 0.406, 0.8789], ["Ta", 0.7586, 0.1374, 0.7885], ["N", 0.197, 0.586, 0.8953], ["O", 0.5131, 0.992, 0.965], ["O", 0.8546, 0.6531, 0.8608], ["O", 0.9924, 0.8099, 0.7046], ["O", 0.7084, 0.4953, 0.8166], ["O", 0.6062, 0.9746, 0.8177]]}, "definitions": "The barrier for holes is the channel's valence edge less the insulator's, and that for electrons is the insulator's conduction edge less the channel's. By our own rule, the glass's valence edge passes over one filled level for every 20 anions, which in oxides usually puts it 0.2 to 0.7 eV under the highest, and with nitrogen can put it further. Its conduction edge passes over up to as many empty levels that are spread over fewer than ten atoms.", "run_times": ["r²SCAN and HSE06 on the channel's crystal (8 atoms): 8 s on 16 vCPUs (Intel Xeon).", "melt, quench and vibrations of the glass with PET-MAD, 6 runs (99 atoms): 1,818 to 2,136 s each on 4 vCPUs (AMD EPYC).", "r²SCAN relaxation of the glass in the DFT code, 6 runs (99 atoms): 211 to 496 s each on 16 vCPUs (Intel Xeon).", "levels of the glass in the DFT code, once with HSE06 and twice with dielectric-dependent PBE0, 6 runs (99 atoms): 332 to 553 s each on 16 vCPUs (Intel Xeon).", "melt and quench of the insulator on the channel with PET-MAD, 10 runs (278 atoms): 973 to 2,416 s each on 16 vCPUs (AMD EPYC, Intel Xeon).", "r²SCAN relaxation of the stack in the DFT code, 10 runs (374 atoms): 226 to 627 s each on 16 vCPUs (Intel Xeon)."]}